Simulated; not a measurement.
{"formula": "Ba2NBr", "space_group": "R-3m", "property": "Bader charges", "method": {"name": "r²SCAN+rVV10, with Bader's analysis of the density", "program": "our DFT code", "known_error": "In our tests on over 100 crystals, our DFT code's and VASP's mean charges of an element differed by 0.01 e in the median, and by about 0.3 e at most, in perchlorates, where our DFT code's match a calculation with all the electrons."}, "notes": ["A Bader charge is not an oxidation state: in a salt it's usually smaller, and in an alloy it also counts how the atoms share the space.", "Our own script averages the atoms' charges, and gives any maximum of the density on a bond between two like atoms of a non-metal or metalloid to those atoms.", "The remaining notes are on the crystal's structure and ground state.", "A real form can lie above another if it is made at high pressure or temperature. DFT can also misrank two forms, as r²SCAN puts rutile above anatase, and hcp Co above bcc.", "The gap in r²SCAN+rVV10 is typically 20 to 30% too narrow, by our tests."], "structure": {"cell": {"a": 4.11, "c": 23.607}, "sites": [["Ba", "6c", 0, 0, 0.2714], ["N", "3a", 0, 0, 0], ["Br", "3b", 0, 0, 0.5]], "relaxed_in": "r²SCAN+rVV10", "starting_structure": "a calculated one from the Materials Project"}, "values": {"mean_charges_e": {"Ba": 1.34, "N": -1.86, "Br": -0.82}, "mean_basin_volumes_Å3": {"Ba": 27.6, "N": 21.7, "Br": 38.1}}, "ground_state": {"method": "r²SCAN+rVV10", "program": "our DFT code", "energy_above_hull_meV_per_atom": 7, "magnetic_order": "none"}, "notes_on_the_results": {"notes": ["The remaining notes are on the crystal's structure and ground state.", "The crystal lies 7 meV per atom above another structure of this formula, one from our own calculations in space group P-3m1."]}, "run_times": {"this_property": ["Our DFT code, r²SCAN+rVV10 single point with Bader charges (4 atoms, 392 k-points): 9 s on 4 vCPUs (AMD EPYC)."]}}